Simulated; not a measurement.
{"formula": "La2AgGa7", "space_group": "P-4m2", "property": "Bader charges", "method": {"name": "r²SCAN, with Bader's analysis of the density", "program": "our DFT code", "known_error": "In our tests on over 100 crystals, our DFT code's and VASP's mean charges of an element differed by 0.01 e in the median, and by about 0.3 e at most, in perchlorates, where our DFT code's match a calculation with all the electrons."}, "notes": ["Sites are numbered by element in the order of the structure's list, and are given only where an element's atoms differ by 0.05 e or more.", "A Bader charge is not an oxidation state: in a salt it's usually smaller, and in an alloy it also counts how the atoms share the space.", "Our own script averages the atoms' charges, and gives any maximum of the density on a bond between two like atoms of a non-metal or metalloid to those atoms.", "Electrons between the atoms, as in an electride, count as an atom's unless the density has a maximum there."], "caution": "The crystal's structure or ground state is in some doubt; see the notes after the results.", "structure": {"cell": {"a": 4.398, "c": 10.546}, "sites": [["La", "2g", 0, 0.5, 0.2506], ["Ag", "1a", 0, 0, 0], ["Ga", "1b", 0.5, 0.5, 0], ["Ga", "1c", 0.5, 0.5, 0.5], ["Ga", "1d", 0, 0, 0.5], ["Ga", "2g", 0, 0.5, 0.6319], ["Ga", "2g", 0, 0.5, 0.8663]], "relaxed_in": "r²SCAN", "starting_structure": "a calculated one from the Open Quantum Materials Database"}, "values": {"mean_charges_e": {"La": 1.48, "Ag": -0.6, "Ga": -0.34}, "charges_of_unlike_sites_e": {"Ga1": -0.22, "Ga2": -0.29, "Ga3": -0.28, "Ga4": -0.44, "Ga5": -0.35}, "mean_basin_volumes_Å3": {"La": 23.3, "Ag": 21.4, "Ga": 19.4}}, "ground_state": {"method": "r²SCAN", "program": "our DFT code", "energy_above_hull_meV_per_atom": 0, "magnetic_order": "none"}, "notes_on_the_results": {"notes": ["The remaining notes are on the crystal's structure and ground state.", "Learned potentials relaxed some other structures of this formula and put them higher, and DFT didn't calculate them, so one may still be lower."]}, "run_times": {"this_property": ["Our DFT code, r²SCAN single point with Bader charges (10 atoms, 432 k-points): 63 s on 4 vCPUs (AMD EPYC)."]}}